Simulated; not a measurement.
{"fragment": "CH3C(O)2CHC(CH2)O", "formula": "C5H6O3", "face": "Mo(110)", "about": "Part of a network of reactions for the thermal atomic layer deposition of Mo on itself. The slab was cut from the crystal at rev-vdW-DF2's lattice (a = 3.149 Å), and is 6.7 Å thick, with its lowest 50% of atoms held. In rev-vdW-DF2's tests of this slab with Cl, CO and an adatom, a finer k-mesh than the energies' moved an energy of adsorption by up to 0.03 eV (1.5%), a wider cell (where the site was the same) by 0.02 eV (0.8%), and more held layers by 0.02 eV (0.9%), where the percentages are of those energies' mean size. ", "method": "Plane-wave PAW DFT. rev-vdW-DF2 made the structures and vibrations, from starts that learned potentials proposed, and r²SCAN+rVV10, optB88-vdW and RPBE are single points on those structures. optB88-vdW is close kin to rev-vdW-DF2, so their agreement shows little, and RPBE has no dispersion, so it binds large fragments too weakly. A star marks what is adsorbed. Each fragment is alone in its cell on a clean face, where a film that grows is crowded and rough. Energies are electronic, with no zero-point energy unless they say so. The slab is Mo64, with its lowest 32 atoms held, in a cell of 1.12 nm² by 25 Å, with a dipole correction. Its k-mesh is 2×2 shifted for structures and 3×3 for energies, which are extrapolated from a Gaussian smearing of 0.2 eV. Each energy had a search for lower electronic states. rev-vdW-DF2's also tested for a magnet, and the other methods have spin only where it found one. Free molecules and solids were relaxed in rev-vdW-DF2 too, in cells and meshes of their own, and each method has one cutoff for them and the slab. Atoms count as bonded within 1.22 times the sum of their covalent radii plus 0.1 Å, and hollows of different stacking aren't told apart. Wavenumbers are with the slab held still, so by the reduced mass the stretch of a bond to one of its atoms is too low, by up to about half where that atom is much the lighter.", "search": "The learned potential PET-MAD relaxed 112 starts, which were made by docking it at random sites. It then tried 96 changes to the lowest. Another learned potential relaxed 144 more starts. DFT relaxed 4 of the proposed structures.", "known_errors": ["Against 9 binding energies of H, O and small molecules on Ru, Rh and Ir, derived from measurements, the mean absolute error was 0.33 eV (29% of the mean size) in rev-vdW-DF2, 0.49 (43%) in r²SCAN+rVV10, 0.33 (29%) in optB88-vdW and 0.29 (25%) in RPBE. In rev-vdW-DF2, all of them were too strong. RPBE's error is mostly that of NH₃ and two alkanes, which it binds too weakly or not at all. In rev-vdW-DF2, 7 differences between them of over 0.2 eV (0.61 on average) were 25% off, and 100% had the right sign. So rev-vdW-DF2 missed our pass mark (0.2 eV and 25%, with differences under 50% off and 85% right in sign). Trends between faces are barely tested. No measured case had a halogen, a precursor or a large ligand, or was on Mo or a compound.", "A random 75 early fragments were searched again, about three times as hard and from another seed. In rev-vdW-DF2 that found a state over 0.1 eV lower (3% of a mean formation energy) in 6 of them, by at most 0.8 eV. The larger ones among them had had about 50 to 65 starts on PET-MAD, where later ones have 112."], "first_starts_that_became_something_else_on_PET-MAD": {"CH3C(O)CHC(CH2)O* + O*": 34, "cyclo[C(O)CH(C(CH3)(O)2)CH2]*": 4, "cyclo[C(CH3)(O)CH(C(CH2)(O))O]*": 2, "CH3C(O)OCHC(CH2)O*": 1}, "formation_energy_eV": {"reaction": "5 CH4(g) + 3 H2O(g) → CH3C(O)2CHC(CH2)O* + 10 H2(g)", "rev-vdW-DF2": 1.9, "r²SCAN+rVV10": 2.21, "optB88-vdW": 1.77, "RPBE": 4.98, "range": "3.21 eV, 118% of their mean size (0.44 eV without RPBE)", "signs": "agree"}, "in_rev-vdW-DF2": {"bonded": "C to 2 Mo; C to 1 Mo (×2); O to 2 Mo (×3)", "bonds_to_the_slab_Å": {"C1–Mo(s)": [2.37, 2.5], "C4–Mo(s)": [2.26], "O5–Mo(s)": [2.17, 2.2], "C6–Mo(s)": [2.42], "O13–Mo(s)": [2.09, 2.26], "O14–Mo(s)": [2.12, 2.14]}, "own_bonds_Å": {"C1–C4": 1.44, "C4–O5": 1.37, "C4–C6": 1.44, "C6–C8": 1.53, "C8–C9": 1.51, "C8–O13": 1.47, "C8–O14": 1.42}, "bader_charge_e": -2.29, "bader_charges_e": {"C1": -0.31, "C4": 0.43, "O5": -1.1, "C6": -0.24, "C8": 0.87, "C9": 0.04, "O13": -1.07, "O14": -1.07}, "work_function_eV": {"clean": 4.84, "with_it": 4.14}, "d_band_centre_of_the_bonded_atoms_when_clean_eV": -0.21, "largest_move_of_a_slab_atom_Å": 0.21, "wavenumbers_cm-1": "119 147 165 209 215 243 287 304 320 356 404 416 461 486 556 578 600 647 659 731 772 846 867 918 934 988 1041 1086 1154 1185 1255 1334 1349 1395 1424 1427 2751 2956 3025 3034 3037 3052", "poses_and_their_eV_above_it_on_the_structures_mesh": [["C to 2 Mo; C to 1 Mo (×2); O to 2 Mo (×3)", 0.0], ["C to 1 Mo (×3); O to 2 Mo (×3); C to 2 Mo", 0.12], ["C to 1 Mo (×3); O to 2 Mo (×2); O to 3 Mo", 0.12], ["C to 1 Mo (×3); O to 2 Mo (×3)", 0.14]], "structure_Å": "C1 0.00 0.00 2.08; H2 -0.09 -1.11 2.23; H3 0.81 0.43 2.67; C4 -1.27 0.69 2.09; O5 -2.39 -0.02 1.75; C6 -1.31 2.13 2.16; H7 -0.48 2.57 2.71; C8 -2.60 2.94 2.34; C9 -2.92 3.23 3.79; H10 -3.10 2.29 4.33; H11 -3.83 3.85 3.84; H12 -2.09 3.77 4.27; O13 -2.46 4.20 1.61; O14 -3.72 2.35 1.70; Mo(s) 0.54 -1.38 0.06; Mo(s) -0.35 1.26 0.11; Mo(s) -2.23 -1.40 0.04; Mo(s) -3.26 1.05 0.08; Mo(s) -4.13 3.76 0.15; Mo(s) -1.19 3.79 0.01"}, "run_times": ["a search for a fragment's poses with the learned potential PET-MAD (78 atoms): 693 s on 16 vCPUs (Intel Xeon).", "relaxations with a learned potential, and not DFT (78 atoms): 21 s on one shared H100.", "rev-vdW-DF2 relaxation of a slab, 5 runs (64 to 78 atoms): 29 to 401 s each on 16 vCPUs (AMD EPYC, Intel Xeon).", "rev-vdW-DF2 single point on a slab, with a search for lower electronic states, 3 runs (64 to 78 atoms): 20 to 327 s each on 16 vCPUs (AMD EPYC).", "r²SCAN+rVV10 single point on a slab, with a search for lower electronic states, 2 runs (64 to 78 atoms): 166 to 297 s each on 16 vCPUs (AMD EPYC, Intel Xeon).", "optB88-vdW single point on a slab, with a search for lower electronic states, 2 runs (64 to 78 atoms): 41 to 68 s each on 16 vCPUs (AMD EPYC).", "RPBE single point on a slab, with a search for lower electronic states, 2 runs (64 to 78 atoms): 45 to 59 s each on 16 vCPUs (AMD EPYC).", "rev-vdW-DF2 force constants of an adsorbate by finite differences in the DFT code, 3 runs (78 atoms): 317 to 707 s each on 16 vCPUs (AMD EPYC, Intel Xeon)."]}